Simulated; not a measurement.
{"material": "amorphous Ti₀.₉B₀.₁O₁.₉₅ on 4H-SiC", "family": "amorphous insulators on GaN and silicon carbide", "design": {"channel": "4H-SiC", "host": "Ti", "guest": "B", "share": 0.1, "nitrogen": 0}, "what": "one periodic stack of amorphous Ti₀.₉B₀.₁O₁.₉₅ and 4H-SiC(0001), with two interfaces", "formula": "Ti31B4C120H24O80Si120", "method": "Quenched from the melt with the learned potential PET-MAD, and partly relaxed in r²SCAN with the channel's inner planes held. The barriers use this stack's line-up, HSE06 edges for the channel, and dielectric-dependent PBE0 edges for the vibrating glass. The channel is two mirrored halves, whose backs are capped with hydrogen and face each other across a gap.", "check_against_measurements": {"summary": "Barriers for holes were compared with 18 photoemission values from three groups, mostly of simple oxides on GaN. A change of insulator within one group's values was 0.63 eV off, against 1.03 eV for predicting no change, but among the metal oxides alone it was hardly better than predicting no change. Barriers for electrons failed the same check (1.6 eV off, no better than no change), and oxynitrides, the interface's own dipole and the other properties are unchecked.", "properties": {"barrier for holes": {"bar": "missed, with an error in a change of 0.63 eV, where 0.5 was allowed and predicting no change gives 1.03", "least_change_taken_as_resolved": "0.65 eV"}}, "failed": {"barrier for electrons": "an error in a change of 1.63 eV, against a bar of 0.50 and 1.60 for predicting no change"}}, "known_limit": "Against 12 measured cases on GaN and SiC, ten of this method's conduction edges were within about 0.8 eV, as often high as low. MgO's was about 3 eV too low, and that of an oxide of Al and Ti 1.5 eV too high. So a change in the barrier for electrons between insulators was no better than predicting none.", "caveats": ["By our own rule, a cell is partly crystallised if its cations' strongest Bragg peak is over half a perfect crystal's. Glassy ones have 0.15 to 0.4 of it, and some lie between.", "The hybrid's gaps of these glasses can miss those of real films by about 2 eV either way. Silica's is 9.9 eV against a measured 8.9 (Afanas'ev and Stesmans, 2000), and MgO's barriers on GaN are 2.3 eV for holes and 0.1 for electrons, against a measured 1.2 and 2.8 (Supardan and colleagues, 2019)."], "quench_ps": 13.8, "partly_crystallised": false, "strongest_bragg_peak_of_the_cations": 0.387, "barriers_ev": {"electrons": -0.319, "holes": 1.849}, "r2scan_gap_at_one_k_point_ev": 2.039, "largest_force_left_ev_angstrom": 0.051, "structure_from_learned_potential": {"lattice_angstrom": [[9.228, 5.328, 0.0], [-9.228, 5.328, 0.0], [0.0, 0.0, 44.951]], "sites_fractional": [["Si", 1.0, 0.5057, 0.6093], ["Si", 0.168, 0.8344, 0.6087], ["Si", 0.003, 0.0077, 0.6101], ["Si", 0.1682, 0.335, 0.6098], ["Si", 0.3283, 0.665, 0.6102], ["Si", 0.3297, 0.1654, 0.6096], ["Si", 0.4962, 0.5039, 0.6096], ["Si", 0.6679, 0.8338, 0.6092], ["Si", 0.498, 0.0044, 0.6097], ["Si", 0.6658, 0.3334, 0.6104], ["Si", 0.8299, 0.6717, 0.6095], ["Si", 0.8289, 0.1667, 0.6096], ["C", 0.1665, 0.6684, 0.5945], ["C", 0.3325, 0.0016, 0.5948], ["C", 0.1672, 0.1698, 0.5949], ["C", 0.3307, 0.5017, 0.595], ["C", 0.499, 0.8347, 0.5975], ["C", 0.4986, 0.3353, 0.5972], ["C", 0.6639, 0.6673, 0.5947], ["C", 0.8334, 0.0019, 0.5959], ["C", 0.6647, 0.168, 0.5949], ["C", 0.8309, 0.5032, 0.5966], ["C", 0.0001, 0.837, 0.5965], ["C", 0.9988, 0.335, 0.597], ["Si", 0.1668, 0.6668, 0.5533], ["Si", 0.3333, 0.0004, 0.5534], ["Si", 0.1668, 0.1672, 0.5535], ["Si", 0.3327, 0.5002, 0.5535], ["Si", 0.4997, 0.8334, 0.5543], ["Si", 0.4997, 0.3336, 0.5543], ["Si", 0.666, 0.6665, 0.5533], ["Si", 0.8335, 0.0004, 0.5538], ["Si", 0.6661, 0.1668, 0.5535], ["Si", 0.8327, 0.5005, 0.5541], ["Si", 0.0001, 0.8341, 0.554], ["Si", 0.9999, 0.3336, 0.5542], ["C", 0.1667, 0.5, 0.5397], ["C", 0.3333, 0.8333, 0.5397], ["C", 0.1667, 1.0, 0.5397], ["C", 0.3333, 0.3333, 0.5397], ["C", 0.5, 0.6667, 0.5397], ["C", 0.5, 0.1667, 0.5397], ["C", 0.6667, 0.5, 0.5397], ["C", 0.8333, 0.8333, 0.5397], ["C", 0.6667, 1.0, 0.5397], ["C", 0.8333, 0.3333, 0.5397], ["C", 0.0, 0.6667, 0.5397], ["C", 0.0, 0.1667, 0.5397], ["Si", 0.1667, 0.5, 0.4976], ["Si", 0.3333, 0.8333, 0.4976], ["Si", 0.1667, 1.0, 0.4976], ["Si", 0.3333, 0.3333, 0.4976], ["Si", 0.5, 0.6667, 0.4976], ["Si", 0.5, 0.1667, 0.4976], ["Si", 0.6667, 0.5, 0.4976], ["Si", 0.8333, 0.8333, 0.4976], ["Si", 0.6667, 1.0, 0.4976], ["Si", 0.8333, 0.3333, 0.4976], ["Si", 0.0, 0.6667, 0.4976], ["Si", 0.0, 0.1667, 0.4976], ["C", 0.1667, 0.6667, 0.4836], ["C", 0.3333, 0.0, 0.4836], ["C", 0.1667, 0.1667, 0.4836], ["C", 0.3333, 0.5, 0.4836], ["C", 0.5, 0.8333, 0.4836], ["C", 0.5, 0.3333, 0.4836], ["C", 0.6667, 0.6667, 0.4836], ["C", 0.8333, 0.0, 0.4836], ["C", 0.6667, 0.1667, 0.4836], ["C", 0.8333, 0.5, 0.4836], ["C", 0.0, 0.8333, 0.4836], ["C", 0.0, 0.3333, 0.4836], ["Si", 0.1667, 0.6667, 0.4416], ["Si", 0.3333, 0.0, 0.4416], ["Si", 0.1667, 0.1667, 0.4416], ["Si", 0.3333, 0.5, 0.4416], ["Si", 0.5, 0.8333, 0.4416], ["Si", 0.5, 0.3333, 0.4416], ["Si", 0.6667, 0.6667, 0.4416], ["Si", 0.8333, 0.0, 0.4416], ["Si", 0.6667, 0.1667, 0.4416], ["Si", 0.8333, 0.5, 0.4416], ["Si", 0.0, 0.8333, 0.4416], ["Si", 0.0, 0.3333, 0.4416], ["C", 1.0, 0.5, 0.4277], ["C", 0.1667, 0.8333, 0.4277], ["C", 0.0, 0.0, 0.4277], ["C", 0.1667, 0.3333, 0.4277], ["C", 0.3333, 0.6667, 0.4277], ["C", 0.3333, 0.1667, 0.4277], ["C", 0.5, 0.5, 0.4277], ["C", 0.6667, 0.8333, 0.4277], ["C", 0.5, 1.0, 0.4277], ["C", 0.6667, 0.3333, 0.4277], ["C", 0.8333, 0.6667, 0.4277], ["C", 0.8333, 0.1667, 0.4277], ["Si", 1.0, 0.5, 0.3856], ["Si", 0.1667, 0.8333, 0.3856], ["Si", 0.0, 0.0, 0.3856], ["Si", 0.1667, 0.3333, 0.3856], ["Si", 0.3333, 0.6667, 0.3856], ["Si", 0.3333, 0.1667, 0.3856], ["Si", 0.5, 0.5, 0.3856], ["Si", 0.6667, 0.8333, 0.3856], ["Si", 0.5, 1.0, 0.3856], ["Si", 0.6667, 0.3333, 0.3856], ["Si", 0.8333, 0.6667, 0.3856], ["Si", 0.8333, 0.1667, 0.3856], ["C", 0.1667, 0.6667, 0.3716], ["C", 0.3333, 0.0, 0.3716], ["C", 0.1667, 0.1667, 0.3716], ["C", 0.3333, 0.5, 0.3716], ["C", 0.5, 0.8333, 0.3716], ["C", 0.5, 0.3333, 0.3716], ["C", 0.6667, 0.6667, 0.3716], ["C", 0.8333, 0.0, 0.3716], ["C", 0.6667, 0.1667, 0.3716], ["C", 0.8333, 0.5, 0.3716], ["C", 0.0, 0.8333, 0.3716], ["C", 0.0, 0.3333, 0.3716], ["H", 0.1667, 0.6667, 0.3478], ["H", 0.3333, 0.0, 0.3478], ["H", 0.1667, 0.1667, 0.3478], ["H", 0.3333, 0.5, 0.3478], ["H", 0.5, 0.8333, 0.3478], ["H", 0.5, 0.3333, 0.3478], ["H", 0.6667, 0.6667, 0.3478], ["H", 0.8333, 0.0, 0.3478], ["H", 0.6667, 0.1667, 0.3478], ["H", 0.8333, 0.5, 0.3478], ["H", 0.0, 0.8333, 0.3478], ["H", 0.0, 0.3333, 0.3478], ["Si", 0.9968, 0.4956, 0.9999], ["Si", 0.166, 0.8346, 0.0009], ["Si", 0.0004, 0.006, 0.9987], ["Si", 0.1665, 0.3372, 0.9995], ["Si", 0.3324, 0.6682, 0.9999], ["Si", 0.3296, 0.166, 0.9993], ["Si", 0.5033, 0.5002, 0.0], ["Si", 0.672, 0.8407, 0.9993], ["Si", 0.496, 0.9974, 0.9998], ["Si", 0.6666, 0.3309, 0.0002], ["Si", 0.8325, 0.6666, 0.9992], ["Si", 0.8366, 0.1681, 0.0016], ["C", 0.1641, 0.6652, 0.0139], ["C", 0.3325, 0.0013, 0.0144], ["C", 0.1663, 0.1699, 0.0135], ["C", 0.3358, 0.5024, 0.013], ["C", 0.5005, 0.8333, 0.0134], ["C", 0.4994, 0.3313, 0.0137], ["C", 0.6679, 0.6701, 0.0133], ["C", 0.8358, 0.0023, 0.0149], ["C", 0.6654, 0.1644, 0.0134], ["C", 0.8324, 0.4997, 0.0139], ["C", 0.9985, 0.8356, 0.0126], ["C", 0.001, 0.3344, 0.0151], ["Si", 0.1661, 0.6661, 0.0559], ["Si", 0.3333, 0.0005, 0.0561], ["Si", 0.1663, 0.1672, 0.0556], ["Si", 0.3338, 0.5005, 0.0556], ["Si", 0.5001, 0.8331, 0.0557], ["Si", 0.4998, 0.3327, 0.0558], ["Si", 0.667, 0.6675, 0.0556], ["Si", 0.8341, 0.0003, 0.0563], ["Si", 0.6661, 0.1662, 0.0559], ["Si", 0.8333, 0.5001, 0.0559], ["Si", 0.9994, 0.8338, 0.0554], ["Si", 0.0005, 0.3335, 0.0564], ["C", 0.1667, 0.5, 0.0699], ["C", 0.3333, 0.8333, 0.0699], ["C", 0.1667, 1.0, 0.0699], ["C", 0.3333, 0.3333, 0.0699], ["C", 0.5, 0.6667, 0.0699], ["C", 0.5, 0.1667, 0.0699], ["C", 0.6667, 0.5, 0.0699], ["C", 0.8333, 0.8333, 0.0699], ["C", 0.6667, 1.0, 0.0699], ["C", 0.8333, 0.3333, 0.0699], ["C", 0.0, 0.6667, 0.0699], ["C", 0.0, 0.1667, 0.0699], ["Si", 0.1667, 0.5, 0.112], ["Si", 0.3333, 0.8333, 0.112], ["Si", 0.1667, 1.0, 0.112], ["Si", 0.3333, 0.3333, 0.112], ["Si", 0.5, 0.6667, 0.112], ["Si", 0.5, 0.1667, 0.112], ["Si", 0.6667, 0.5, 0.112], ["Si", 0.8333, 0.8333, 0.112], ["Si", 0.6667, 1.0, 0.112], ["Si", 0.8333, 0.3333, 0.112], ["Si", 0.0, 0.6667, 0.112], ["Si", 0.0, 0.1667, 0.112], ["C", 0.1667, 0.6667, 0.1261], ["C", 0.3333, 0.0, 0.1261], ["C", 0.1667, 0.1667, 0.1261], ["C", 0.3333, 0.5, 0.1261], ["C", 0.5, 0.8333, 0.1261], ["C", 0.5, 0.3333, 0.1261], ["C", 0.6667, 0.6667, 0.1261], ["C", 0.8333, 0.0, 0.1261], ["C", 0.6667, 0.1667, 0.1261], ["C", 0.8333, 0.5, 0.1261], ["C", 0.0, 0.8333, 0.1261], ["C", 0.0, 0.3333, 0.1261], ["Si", 0.1667, 0.6667, 0.1681], ["Si", 0.3333, 0.0, 0.1681], ["Si", 0.1667, 0.1667, 0.1681], ["Si", 0.3333, 0.5, 0.1681], ["Si", 0.5, 0.8333, 0.1681], ["Si", 0.5, 0.3333, 0.1681], ["Si", 0.6667, 0.6667, 0.1681], ["Si", 0.8333, 0.0, 0.1681], ["Si", 0.6667, 0.1667, 0.1681], ["Si", 0.8333, 0.5, 0.1681], ["Si", 0.0, 0.8333, 0.1681], ["Si", 0.0, 0.3333, 0.1681], ["C", 1.0, 0.5, 0.1819], ["C", 0.1667, 0.8333, 0.1819], ["C", 0.0, 0.0, 0.1819], ["C", 0.1667, 0.3333, 0.1819], ["C", 0.3333, 0.6667, 0.1819], ["C", 0.3333, 0.1667, 0.1819], ["C", 0.5, 0.5, 0.1819], ["C", 0.6667, 0.8333, 0.1819], ["C", 0.5, 1.0, 0.1819], ["C", 0.6667, 0.3333, 0.1819], ["C", 0.8333, 0.6667, 0.1819], ["C", 0.8333, 0.1667, 0.1819], ["Si", 1.0, 0.5, 0.2241], ["Si", 0.1667, 0.8333, 0.2241], ["Si", 0.0, 0.0, 0.2241], ["Si", 0.1667, 0.3333, 0.2241], ["Si", 0.3333, 0.6667, 0.2241], ["Si", 0.3333, 0.1667, 0.2241], ["Si", 0.5, 0.5, 0.2241], ["Si", 0.6667, 0.8333, 0.2241], ["Si", 0.5, 1.0, 0.2241], ["Si", 0.6667, 0.3333, 0.2241], ["Si", 0.8333, 0.6667, 0.2241], ["Si", 0.8333, 0.1667, 0.2241], ["C", 0.1667, 0.6667, 0.2381], ["C", 0.3333, 0.0, 0.2381], ["C", 0.1667, 0.1667, 0.2381], ["C", 0.3333, 0.5, 0.2381], ["C", 0.5, 0.8333, 0.2381], ["C", 0.5, 0.3333, 0.2381], ["C", 0.6667, 0.6667, 0.2381], ["C", 0.8333, 0.0, 0.2381], ["C", 0.6667, 0.1667, 0.2381], ["C", 0.8333, 0.5, 0.2381], ["C", 0.0, 0.8333, 0.2381], ["C", 0.0, 0.3333, 0.2381], ["H", 0.1667, 0.6667, 0.2619], ["H", 0.3333, 0.0, 0.2619], ["H", 0.1667, 0.1667, 0.2619], ["H", 0.3333, 0.5, 0.2619], ["H", 0.5, 0.8333, 0.2619], ["H", 0.5, 0.3333, 0.2619], ["H", 0.6667, 0.6667, 0.2619], ["H", 0.8333, 0.0, 0.2619], ["H", 0.6667, 0.1667, 0.2619], ["H", 0.8333, 0.5, 0.2619], ["H", 0.0, 0.8333, 0.2619], ["H", 0.0, 0.3333, 0.2619], ["O", 0.1788, 0.0224, 0.6934], ["O", 0.6058, 0.9811, 0.849], ["Ti", 0.1389, 0.6577, 0.6725], ["O", 0.8185, 0.6492, 0.9625], ["O", 0.7651, 0.7792, 0.69], ["Ti", 0.0067, 0.6025, 0.8936], ["O", 0.1683, 0.3594, 0.9634], ["Ti", 0.0054, 0.3452, 0.7115], ["O", 0.7329, 0.8645, 0.9072], ["O", 0.2833, 0.9779, 0.9145], ["O", 0.1563, 0.504, 0.6914], ["O", 0.9311, 0.7911, 0.7354], ["O", 0.5702, 0.2579, 0.7489], ["O", 0.8069, 0.16, 0.6457], ["Ti", 0.8329, 0.6091, 0.7215], ["O", 0.9895, 0.4717, 0.9637], ["O", 0.4931, 0.021, 0.6461], ["O", 0.6848, 0.8737, 0.7429], ["O", 0.4484, 0.9435, 0.7516], ["O", 0.9432, 0.1459, 0.8454], ["Ti", 0.171, 0.8497, 0.8372], ["O", 0.1271, 0.7046, 0.863], ["Ti", 0.1683, 0.499, 0.9376], ["O", 0.1483, 0.7265, 0.746], ["O", 0.7933, 0.4396, 0.9136], ["O", 0.4101, 0.5133, 0.7992], ["Ti", 0.6725, 0.4918, 0.9433], ["O", 0.8651, 0.4798, 0.8565], ["Ti", 0.4063, 0.4612, 0.8879], ["Ti", 0.7702, 0.0042, 0.8309], ["O", 0.9995, 0.0233, 0.9622], ["Ti", 0.3164, 0.8416, 0.9415], ["O", 0.5761, 0.4714, 0.9073], ["O", 0.01, 0.4048, 0.9107], ["O", 0.8174, 0.6923, 0.6457], ["Ti", 0.6323, 0.8342, 0.7045], ["O", 0.5876, 0.2389, 0.8682], ["Ti", 0.3368, 0.0089, 0.6726], ["O", 0.4379, 0.8924, 0.9013], ["O", 0.0541, 0.4412, 0.8412], ["O", 0.3119, 0.159, 0.9632], ["Ti", 0.1113, 0.3088, 0.8373], ["Ti", 0.4759, 0.4159, 0.821], ["O", 0.9054, 0.4548, 0.8039], ["O", 0.4719, 0.9749, 0.9636], ["O", 0.9138, 0.7119, 0.8946], ["Ti", 0.3515, 0.5122, 0.6731], ["O", 0.4913, 0.1507, 0.6967], ["Ti", 0.834, 0.0062, 0.9367], ["B", 0.731, 0.9898, 0.7623], ["O", 0.1856, 0.8322, 0.6448], ["O", 0.7423, 0.1176, 0.752], ["Ti", 0.5788, 0.0961, 0.7323], ["O", 0.016, 0.0341, 0.6461], ["Ti", 0.5862, 0.847, 0.8809], ["Ti", 0.258, 0.439, 0.7742], ["O", 0.6968, 0.8726, 0.9635], ["Ti", 0.1155, 0.8607, 0.7213], ["O", 0.9909, 0.6582, 0.6961], ["Ti", 0.9127, 0.8731, 0.8803], ["Ti", 0.2751, 0.8826, 0.7729], ["Ti", 0.8437, 0.3048, 0.9338], ["O", 0.3008, 0.5011, 0.9127], ["Ti", 0.4958, 0.1203, 0.8329], ["O", 0.0392, 0.2008, 0.7], ["O", 0.7858, 0.1353, 0.9149], ["O", 0.4851, 0.5222, 0.6455], ["O", 0.1754, 0.8395, 0.9646], ["O", 0.2963, 0.2524, 0.9065], ["O", 0.3113, 0.1437, 0.6457], ["O", 0.3162, 0.6736, 0.9629], ["O", 0.2684, 0.8426, 0.6951], ["O", 0.1588, 0.6708, 0.92], ["B", 0.9384, 0.4568, 0.8338], ["O", 0.4637, 0.6625, 0.6978], ["O", 0.6305, 0.4999, 0.7161], ["O", 0.0467, 0.9093, 0.8504], ["O", 0.6771, 0.3339, 0.9631], ["O", 0.8167, 0.2973, 0.6997], ["O", 0.2972, 0.3745, 0.8534], ["O", 0.649, 0.2038, 0.807], ["O", 0.1857, 0.3334, 0.6462], ["O", 0.5245, 0.4919, 0.9641], ["O", 0.8572, 0.5054, 0.7514], ["O", 0.6711, 0.3195, 0.6466], ["O", 0.3563, 0.3755, 0.7478], ["O", 0.0104, 0.5319, 0.645], ["Ti", 0.0598, 0.5757, 0.7738], ["Ti", 0.71, 0.3601, 0.7812], ["O", 0.3382, 0.3377, 0.6906], ["O", 0.6322, 0.4556, 0.7953], ["O", 0.0076, 0.0195, 0.9078], ["O", 0.3491, 0.9561, 0.8105], ["O", 0.3432, 0.9848, 0.8631], ["Ti", 0.6861, 0.1857, 0.6707], ["B", 0.7581, 0.7642, 0.66], ["B", 0.3601, 0.9576, 0.8917], ["O", 0.3084, 0.6464, 0.6466], ["O", 0.1358, 0.2918, 0.7983], ["O", 0.409, 0.2216, 0.8218], ["O", 0.8455, 0.1718, 0.9653], ["O", 0.7614, 0.9755, 0.7909], ["O", 0.2186, 0.9877, 0.7521], ["Ti", 0.464, 0.3387, 0.723], ["O", 0.7596, 0.8568, 0.8531], ["O", 0.2315, 0.5969, 0.7838], ["O", 0.585, 0.4942, 0.8542], ["O", 0.6256, 0.0025, 0.6971], ["Ti", 0.204, 0.1037, 0.9282], ["Ti", 0.1499, 0.1672, 0.6736], ["Ti", 0.6816, 0.4202, 0.8769], ["O", 0.0614, 0.4079, 0.749], ["O", 0.1053, 0.7478, 0.8004], ["O", 0.4811, 0.6642, 0.875], ["O", 0.6852, 0.8257, 0.6457]]}, "structure_after_r2scan": {"lattice_angstrom": [[9.228, 5.328, 0.0], [-9.228, 5.328, 0.0], [0.0, 0.0, 44.951]], "sites_fractional": [["Si", 0.0003, 0.5038, 0.6093], ["Si", 0.1689, 0.8326, 0.6087], ["Si", 0.0028, 0.005, 0.6098], ["Si", 0.169, 0.3329, 0.6098], ["Si", 0.3291, 0.6631, 0.6101], ["Si", 0.3299, 0.1631, 0.6095], ["Si", 0.4977, 0.5024, 0.6094], ["Si", 0.6684, 0.832, 0.6093], ["Si", 0.4988, 0.0025, 0.6096], ["Si", 0.6667, 0.3317, 0.6106], ["Si", 0.8307, 0.6701, 0.6094], ["Si", 0.8298, 0.1648, 0.6093], ["C", 0.1669, 0.6666, 0.5946], ["C", 0.3333, 0.0, 0.5949], ["C", 0.1675, 0.1679, 0.5949], ["C", 0.3316, 0.5, 0.5951], ["C", 0.4995, 0.8331, 0.5977], ["C", 0.4992, 0.3333, 0.5974], ["C", 0.6647, 0.6659, 0.5947], ["C", 0.8335, 0.0001, 0.5958], ["C", 0.6655, 0.1666, 0.595], ["C", 0.8314, 0.5017, 0.5967], ["C", 0.001, 0.8352, 0.5965], ["C", 0.9997, 0.3335, 0.5971], ["Si", 0.1669, 0.6665, 0.5533], ["Si", 0.3334, 0.0001, 0.5534], ["Si", 0.1669, 0.1669, 0.5534], ["Si", 0.3327, 0.4999, 0.5535], ["Si", 0.4998, 0.8331, 0.5543], ["Si", 0.4998, 0.3332, 0.5543], ["Si", 0.6661, 0.6662, 0.5533], ["Si", 0.8334, 0.0, 0.5537], ["Si", 0.6662, 0.1665, 0.5535], ["Si", 0.8326, 0.5002, 0.5541], ["Si", 0.0003, 0.8338, 0.554], ["Si", 0.0001, 0.3333, 0.5542], ["C", 0.1667, 0.5, 0.5397], ["C", 0.3333, 0.8333, 0.5397], ["C", 0.1667, 1.0, 0.5397], ["C", 0.3333, 0.3333, 0.5397], ["C", 0.5, 0.6667, 0.5397], ["C", 0.5, 0.1667, 0.5397], ["C", 0.6667, 0.5, 0.5397], ["C", 0.8333, 0.8333, 0.5397], ["C", 0.6667, 1.0, 0.5397], ["C", 0.8333, 0.3333, 0.5397], ["C", 0.0, 0.6667, 0.5397], ["C", 0.0, 0.1667, 0.5397], ["Si", 0.1667, 0.5, 0.4976], ["Si", 0.3333, 0.8333, 0.4976], ["Si", 0.1667, 1.0, 0.4976], ["Si", 0.3333, 0.3333, 0.4976], ["Si", 0.5, 0.6667, 0.4976], ["Si", 0.5, 0.1667, 0.4976], ["Si", 0.6667, 0.5, 0.4976], ["Si", 0.8333, 0.8333, 0.4976], ["Si", 0.6667, 1.0, 0.4976], ["Si", 0.8333, 0.3333, 0.4976], ["Si", 0.0, 0.6667, 0.4976], ["Si", 0.0, 0.1667, 0.4976], ["C", 0.1667, 0.6667, 0.4836], ["C", 0.3333, 0.0, 0.4836], ["C", 0.1667, 0.1667, 0.4836], ["C", 0.3333, 0.5, 0.4836], ["C", 0.5, 0.8333, 0.4836], ["C", 0.5, 0.3333, 0.4836], ["C", 0.6667, 0.6667, 0.4836], ["C", 0.8333, 0.0, 0.4836], ["C", 0.6667, 0.1667, 0.4836], ["C", 0.8333, 0.5, 0.4836], ["C", 0.0, 0.8333, 0.4836], ["C", 0.0, 0.3333, 0.4836], ["Si", 0.1667, 0.6667, 0.4416], ["Si", 0.3333, 0.0, 0.4416], ["Si", 0.1667, 0.1667, 0.4416], ["Si", 0.3333, 0.5, 0.4416], ["Si", 0.5, 0.8333, 0.4416], ["Si", 0.5, 0.3333, 0.4416], ["Si", 0.6667, 0.6667, 0.4416], ["Si", 0.8333, 0.0, 0.4416], ["Si", 0.6667, 0.1667, 0.4416], ["Si", 0.8333, 0.5, 0.4416], ["Si", 0.0, 0.8333, 0.4416], ["Si", 0.0, 0.3333, 0.4416], ["C", 1.0, 0.5, 0.4277], ["C", 0.1667, 0.8333, 0.4277], ["C", 0.0, 0.0, 0.4277], ["C", 0.1667, 0.3333, 0.4277], ["C", 0.3333, 0.6667, 0.4277], ["C", 0.3333, 0.1667, 0.4277], ["C", 0.5, 0.5, 0.4277], ["C", 0.6667, 0.8333, 0.4277], ["C", 0.5, 1.0, 0.4277], ["C", 0.6667, 0.3333, 0.4277], ["C", 0.8333, 0.6667, 0.4277], ["C", 0.8333, 0.1667, 0.4277], ["Si", 1.0, 0.5, 0.3856], ["Si", 0.1667, 0.8333, 0.3856], ["Si", 0.0, 0.0, 0.3856], ["Si", 0.1667, 0.3333, 0.3856], ["Si", 0.3333, 0.6667, 0.3856], ["Si", 0.3333, 0.1667, 0.3856], ["Si", 0.5, 0.5, 0.3856], ["Si", 0.6667, 0.8333, 0.3856], ["Si", 0.5, 1.0, 0.3856], ["Si", 0.6667, 0.3333, 0.3856], ["Si", 0.8333, 0.6667, 0.3856], ["Si", 0.8333, 0.1667, 0.3856], ["C", 0.1667, 0.6667, 0.3716], ["C", 0.3333, 0.0, 0.3716], ["C", 0.1667, 0.1667, 0.3716], ["C", 0.3333, 0.5, 0.3716], ["C", 0.5, 0.8333, 0.3716], ["C", 0.5, 0.3333, 0.3716], ["C", 0.6667, 0.6667, 0.3716], ["C", 0.8333, 0.0, 0.3716], ["C", 0.6667, 0.1667, 0.3716], ["C", 0.8333, 0.5, 0.3716], ["C", 0.0, 0.8333, 0.3716], ["C", 0.0, 0.3333, 0.3716], ["H", 0.1667, 0.6667, 0.3478], ["H", 0.3333, 0.0, 0.3478], ["H", 0.1667, 0.1667, 0.3478], ["H", 0.3333, 0.5, 0.3478], ["H", 0.5, 0.8333, 0.3478], ["H", 0.5, 0.3333, 0.3478], ["H", 0.6667, 0.6667, 0.3478], ["H", 0.8333, 0.0, 0.3478], ["H", 0.6667, 0.1667, 0.3478], ["H", 0.8333, 0.5, 0.3478], ["H", 0.0, 0.8333, 0.3478], ["H", 0.0, 0.3333, 0.3478], ["Si", 0.9989, 0.4948, 0.9995], ["Si", 0.1688, 0.8338, 0.0003], ["Si", 0.9968, 0.0023, 0.9991], ["Si", 0.167, 0.3352, 0.9997], ["Si", 0.334, 0.666, 0.0007], ["Si", 0.33, 0.1639, 0.9987], ["Si", 0.5043, 0.498, 0.9996], ["Si", 0.6679, 0.8368, 0.0005], ["Si", 0.4981, 0.997, 0.0008], ["Si", 0.6673, 0.3302, 0.0003], ["Si", 0.8333, 0.6649, 0.9992], ["Si", 0.8353, 0.1674, 0.0028], ["C", 0.1654, 0.6645, 0.0136], ["C", 0.3332, 0.0006, 0.0142], ["C", 0.1656, 0.167, 0.0129], ["C", 0.3369, 0.5001, 0.0131], ["C", 0.4996, 0.8316, 0.0144], ["C", 0.4991, 0.3295, 0.0134], ["C", 0.6682, 0.6682, 0.0133], ["C", 0.8333, 0.9999, 0.0153], ["C", 0.6654, 0.1644, 0.0142], ["C", 0.8339, 0.4989, 0.0137], ["C", 0.0002, 0.8343, 0.0121], ["C", 0.0018, 0.3335, 0.0152], ["Si", 0.166, 0.6659, 0.0558], ["Si", 0.3333, 0.0004, 0.056], ["Si", 0.1662, 0.1667, 0.0554], ["Si", 0.3342, 0.5, 0.0557], ["Si", 0.4998, 0.8327, 0.0562], ["Si", 0.4995, 0.3322, 0.0556], ["Si", 0.6669, 0.6669, 0.0556], ["Si", 0.8336, 0.9998, 0.0565], ["Si", 0.6659, 0.1662, 0.0562], ["Si", 0.8336, 0.4999, 0.0557], ["Si", 0.9998, 0.8335, 0.0553], ["Si", 0.0007, 0.3335, 0.0564], ["C", 0.1667, 0.5, 0.0699], ["C", 0.3333, 0.8333, 0.0699], ["C", 0.1667, 1.0, 0.0699], ["C", 0.3333, 0.3333, 0.0699], ["C", 0.5, 0.6667, 0.0699], ["C", 0.5, 0.1667, 0.0699], ["C", 0.6667, 0.5, 0.0699], ["C", 0.8333, 0.8333, 0.0699], ["C", 0.6667, 1.0, 0.0699], ["C", 0.8333, 0.3333, 0.0699], ["C", 0.0, 0.6667, 0.0699], ["C", 0.0, 0.1667, 0.0699], ["Si", 0.1667, 0.5, 0.112], ["Si", 0.3333, 0.8333, 0.112], ["Si", 0.1667, 1.0, 0.112], ["Si", 0.3333, 0.3333, 0.112], ["Si", 0.5, 0.6667, 0.112], ["Si", 0.5, 0.1667, 0.112], ["Si", 0.6667, 0.5, 0.112], ["Si", 0.8333, 0.8333, 0.112], ["Si", 0.6667, 1.0, 0.112], ["Si", 0.8333, 0.3333, 0.112], ["Si", 0.0, 0.6667, 0.112], ["Si", 0.0, 0.1667, 0.112], ["C", 0.1667, 0.6667, 0.1261], ["C", 0.3333, 0.0, 0.1261], ["C", 0.1667, 0.1667, 0.1261], ["C", 0.3333, 0.5, 0.1261], ["C", 0.5, 0.8333, 0.1261], ["C", 0.5, 0.3333, 0.1261], ["C", 0.6667, 0.6667, 0.1261], ["C", 0.8333, 0.0, 0.1261], ["C", 0.6667, 0.1667, 0.1261], ["C", 0.8333, 0.5, 0.1261], ["C", 0.0, 0.8333, 0.1261], ["C", 0.0, 0.3333, 0.1261], ["Si", 0.1667, 0.6667, 0.1681], ["Si", 0.3333, 0.0, 0.1681], ["Si", 0.1667, 0.1667, 0.1681], ["Si", 0.3333, 0.5, 0.1681], ["Si", 0.5, 0.8333, 0.1681], ["Si", 0.5, 0.3333, 0.1681], ["Si", 0.6667, 0.6667, 0.1681], ["Si", 0.8333, 0.0, 0.1681], ["Si", 0.6667, 0.1667, 0.1681], ["Si", 0.8333, 0.5, 0.1681], ["Si", 0.0, 0.8333, 0.1681], ["Si", 0.0, 0.3333, 0.1681], ["C", 1.0, 0.5, 0.1819], ["C", 0.1667, 0.8333, 0.1819], ["C", 0.0, 0.0, 0.1819], ["C", 0.1667, 0.3333, 0.1819], ["C", 0.3333, 0.6667, 0.1819], ["C", 0.3333, 0.1667, 0.1819], ["C", 0.5, 0.5, 0.1819], ["C", 0.6667, 0.8333, 0.1819], ["C", 0.5, 1.0, 0.1819], ["C", 0.6667, 0.3333, 0.1819], ["C", 0.8333, 0.6667, 0.1819], ["C", 0.8333, 0.1667, 0.1819], ["Si", 1.0, 0.5, 0.2241], ["Si", 0.1667, 0.8333, 0.2241], ["Si", 0.0, 0.0, 0.2241], ["Si", 0.1667, 0.3333, 0.2241], ["Si", 0.3333, 0.6667, 0.2241], ["Si", 0.3333, 0.1667, 0.2241], ["Si", 0.5, 0.5, 0.2241], ["Si", 0.6667, 0.8333, 0.2241], ["Si", 0.5, 1.0, 0.2241], ["Si", 0.6667, 0.3333, 0.2241], ["Si", 0.8333, 0.6667, 0.2241], ["Si", 0.8333, 0.1667, 0.2241], ["C", 0.1667, 0.6667, 0.2381], ["C", 0.3333, 0.0, 0.2381], ["C", 0.1667, 0.1667, 0.2381], ["C", 0.3333, 0.5, 0.2381], ["C", 0.5, 0.8333, 0.2381], ["C", 0.5, 0.3333, 0.2381], ["C", 0.6667, 0.6667, 0.2381], ["C", 0.8333, 0.0, 0.2381], ["C", 0.6667, 0.1667, 0.2381], ["C", 0.8333, 0.5, 0.2381], ["C", 0.0, 0.8333, 0.2381], ["C", 0.0, 0.3333, 0.2381], ["H", 0.1667, 0.6667, 0.2619], ["H", 0.3333, 0.0, 0.2619], ["H", 0.1667, 0.1667, 0.2619], ["H", 0.3333, 0.5, 0.2619], ["H", 0.5, 0.8333, 0.2619], ["H", 0.5, 0.3333, 0.2619], ["H", 0.6667, 0.6667, 0.2619], ["H", 0.8333, 0.0, 0.2619], ["H", 0.6667, 0.1667, 0.2619], ["H", 0.8333, 0.5, 0.2619], ["H", 0.0, 0.8333, 0.2619], ["H", 0.0, 0.3333, 0.2619], ["O", 0.1778, 0.0127, 0.6935], ["O", 0.6647, 0.9749, 0.8496], ["Ti", 0.1481, 0.6502, 0.6714], ["O", 0.8223, 0.6484, 0.9625], ["O", 0.7672, 0.7765, 0.6899], ["Ti", 0.034, 0.5896, 0.8922], ["O", 0.1714, 0.3565, 0.9635], ["Ti", 0.0079, 0.3356, 0.7105], ["O", 0.7851, 0.8838, 0.9076], ["O", 0.3403, 0.9832, 0.9125], ["O", 0.1598, 0.4963, 0.6913], ["O", 0.9316, 0.7725, 0.7356], ["O", 0.582, 0.2457, 0.7487], ["O", 0.8094, 0.1554, 0.6456], ["Ti", 0.8397, 0.5919, 0.7208], ["O", 0.9979, 0.4739, 0.9632], ["O", 0.4953, 0.019, 0.6464], ["O", 0.6851, 0.8575, 0.743], ["O", 0.4522, 0.9267, 0.7507], ["O", 0.9881, 0.1123, 0.8458], ["Ti", 0.2016, 0.8271, 0.8365], ["O", 0.155, 0.6748, 0.8612], ["Ti", 0.1871, 0.498, 0.9371], ["O", 0.1531, 0.7122, 0.7452], ["O", 0.7973, 0.4276, 0.9133], ["O", 0.4263, 0.507, 0.7972], ["Ti", 0.6791, 0.4927, 0.943], ["O", 0.8771, 0.4674, 0.855], ["Ti", 0.4314, 0.467, 0.8865], ["Ti", 0.8134, 0.9757, 0.8303], ["O", 0.9766, 0.0105, 0.9628], ["Ti", 0.3318, 0.8383, 0.9425], ["O", 0.6114, 0.4977, 0.9055], ["O", 0.0256, 0.4098, 0.9102], ["O", 0.8192, 0.6898, 0.6457], ["Ti", 0.6308, 0.8225, 0.7045], ["O", 0.5978, 0.2326, 0.8675], ["Ti", 0.3356, 0.0008, 0.6721], ["O", 0.4889, 0.8887, 0.9021], ["O", 0.0461, 0.399, 0.8405], ["O", 0.3158, 0.1537, 0.9625], ["Ti", 0.1324, 0.2914, 0.8361], ["Ti", 0.4942, 0.4122, 0.819], ["O", 0.9175, 0.4396, 0.8026], ["O", 0.4823, 0.9751, 0.9646], ["O", 0.9445, 0.7021, 0.8942], ["Ti", 0.3535, 0.5004, 0.6729], ["O", 0.4887, 0.1441, 0.6975], ["Ti", 0.8229, 0.0013, 0.9415], ["B", 0.7408, 0.9743, 0.7625], ["O", 0.1894, 0.8296, 0.6449], ["O", 0.745, 0.1005, 0.7532], ["Ti", 0.5855, 0.0815, 0.7322], ["O", 0.0149, 0.0283, 0.646], ["Ti", 0.6319, 0.8481, 0.8815], ["Ti", 0.2735, 0.4218, 0.7722], ["O", 0.6782, 0.8622, 0.9641], ["Ti", 0.1163, 0.8477, 0.7207], ["O", 0.9972, 0.648, 0.6959], ["Ti", 0.9601, 0.8686, 0.8801], ["Ti", 0.2808, 0.8686, 0.7717], ["Ti", 0.8537, 0.307, 0.9341], ["O", 0.314, 0.4901, 0.9122], ["Ti", 0.5032, 0.1193, 0.8318], ["O", 0.0403, 0.1915, 0.6993], ["O", 0.8015, 0.1408, 0.9154], ["O", 0.489, 0.5195, 0.6455], ["O", 0.1883, 0.8379, 0.9638], ["O", 0.3589, 0.2647, 0.9023], ["O", 0.3099, 0.1384, 0.6459], ["O", 0.3274, 0.6702, 0.9635], ["O", 0.2714, 0.8353, 0.6951], ["O", 0.1868, 0.6738, 0.9188], ["B", 0.944, 0.4336, 0.8326], ["O", 0.4639, 0.6505, 0.6985], ["O", 0.6387, 0.4814, 0.7139], ["O", 0.0865, 0.8937, 0.8489], ["O", 0.6791, 0.3333, 0.9633], ["O", 0.8168, 0.286, 0.7], ["O", 0.3174, 0.3813, 0.8519], ["O", 0.6567, 0.1965, 0.807], ["O", 0.1884, 0.3295, 0.6463], ["O", 0.5287, 0.4898, 0.9636], ["O", 0.8683, 0.4884, 0.7501], ["O", 0.6729, 0.3158, 0.6469], ["O", 0.3693, 0.3513, 0.7473], ["O", 0.0114, 0.5272, 0.6451], ["Ti", 0.0723, 0.5573, 0.7721], ["Ti", 0.7216, 0.3485, 0.7799], ["O", 0.3415, 0.3307, 0.6903], ["O", 0.6502, 0.4513, 0.7936], ["O", 0.0834, 0.0119, 0.9052], ["O", 0.3625, 0.952, 0.8088], ["O", 0.3851, 0.9582, 0.8615], ["Ti", 0.6883, 0.1803, 0.6699], ["B", 0.7597, 0.7616, 0.6598], ["B", 0.4118, 0.9484, 0.8906], ["O", 0.3096, 0.6435, 0.6468], ["O", 0.1554, 0.2767, 0.7969], ["O", 0.4114, 0.2152, 0.8217], ["O", 0.8386, 0.1691, 0.9665], ["O", 0.7883, 0.963, 0.7899], ["O", 0.22, 0.9722, 0.7519], ["Ti", 0.4736, 0.3188, 0.7203], ["O", 0.7974, 0.8291, 0.8534], ["O", 0.2454, 0.5791, 0.7808], ["O", 0.6015, 0.4867, 0.8523], ["O", 0.6271, 0.9946, 0.6971], ["Ti", 0.2636, 0.1096, 0.9226], ["Ti", 0.1509, 0.158, 0.6726], ["Ti", 0.6991, 0.4159, 0.8758], ["O", 0.0668, 0.3892, 0.7482], ["O", 0.1271, 0.7283, 0.8002], ["O", 0.5146, 0.6651, 0.8755], ["O", 0.6861, 0.8228, 0.6458]]}, "definitions": "The barrier for holes is the channel's valence edge less the insulator's, and that for electrons is the insulator's conduction edge less the channel's. By our own rule, the glass's valence edge passes over one filled level for every 20 anions, which in oxides usually puts it 0.2 to 0.7 eV under the highest, and with nitrogen can put it further. Its conduction edge passes over up to as many empty levels that are spread over fewer than ten atoms.", "run_times": ["r²SCAN and HSE06 on the channel's crystal (8 atoms): 8 s on 16 vCPUs (Intel Xeon).", "melt, quench and vibrations of the glass with PET-MAD, 6 runs (106 atoms): 2,119 to 2,227 s each on 4 vCPUs (AMD EPYC).", "r²SCAN relaxation of the glass in the DFT code, 6 runs (106 atoms): 169 to 763 s each on 16 vCPUs (AMD EPYC, Intel Xeon).", "levels of the glass in the DFT code, once with HSE06 and twice with dielectric-dependent PBE0, 6 runs (106 atoms): 281 to 658 s each on 16 vCPUs (AMD EPYC, Intel Xeon).", "melt and quench of the insulator on the channel with PET-MAD, 10 runs (283 atoms): 676 to 2,225 s each on 16 vCPUs (AMD EPYC, Intel Xeon).", "r²SCAN relaxation of the stack in the DFT code, 10 runs (379 atoms): 234 to 877 s each on 16 vCPUs (AMD EPYC, Intel Xeon)."]}